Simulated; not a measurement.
{"formula": "Sr5Fe4MoO15", "space_group": "C2/m", "property": "band gap and magnetic moments under pressure", "method": {"name": "r²SCAN+U (U = 2.5 eV on Fe and 2.7 eV on Mo), from cells of slightly less and more volume with the shape and atoms relaxed, at 0 K", "program": "dft", "known_error": "In our tests of r²SCAN on nine mostly stiff crystals without moments, the gap's dE/d ln V was on average 1.0 eV from the measured one and its dE/dP 7 meV per GPa, though a soft crystal's error per GPa can be many times that, and those tests say nothing of a magnet's slopes."}, "notes": ["The remaining notes are on the crystal's structure and ground state.", "In our tests on oxides, the gap in r²SCAN with a U missed measured ones by 0.5 eV on average, and was about as often too wide as too narrow.", "r²SCAN+U can choose the wrong magnetic order, or give one to a crystal that really has none."], "caution": "Some of these results are doubtful; see the notes after them.", "values": {"gap_slope_with_pressure_meV_per_GPa": -2.2, "gap_slope_with_log_volume_eV": 0.35, "least_direct_gap_slope_with_log_volume_eV": null, "log_moment_slope_with_log_volume": 0.2, "hydrostatic_bulk_modulus_GPa": 161}, "structure": {"cell": {"a": 16.565, "b": 5.518, "c": 6.771, "beta": 105.74}, "sites": [["Sr", "2a", 0, 0, 0], ["Sr", "4i", 0.2039, 0, 0.8058], ["Sr", "4i", 0.3946, 0, 0.6026], ["Fe", "4i", 0.2032, 0, 0.2982], ["Fe", "4i", 0.3985, 0, 0.0901], ["Mo", "2c", 0, 0, 0.5], ["O", "2b", 0, 0.5, 0], ["O", "4f", 0.25, 0.25, 0.5], ["O", "4i", 0.0987, 0, 0.4086], ["O", "4i", 0.304, 0, 0.1988], ["O", "8j", 0.0469, 0.2447, 0.6961], ["O", "8j", 0.1495, 0.2461, 0.1025]], "relaxed_in": "r²SCAN+U (U = 2.5 eV on Fe and 2.7 eV on Mo)", "starting_structure": "a calculated one from the Materials Project"}, "ground_state": {"method": "r²SCAN+U", "program": "dft", "energy_above_hull_meV_per_atom": 11, "band_gap_eV": 0.17, "magnetic_order": "ferrimagnetic", "kind_of_order_is_decided_in_this_method": false}, "notes_on_the_results": {"notes": ["With 1% less and more volume (steps of 0.01 in ln V), and the shape and atoms relaxed, in the same magnetic order, the pressure changes by +1.65 and −1.57 GPa, which is a bulk modulus of 161 GPa. Each 1% of volume changes a by 0.34%, b by 0.33% and c by 0.33%, and the angles too.", "The r²SCAN+U gap changes by −3 meV when squeezed and by +4 meV when stretched, so dE/d ln V is 0.35 eV and dE/dP is −2.2 meV per GPa.", "The least direct gap is given no slope, since the cell folds the bands of a smaller one.", "The integral of the spin density's size, which is 0.69 μB per atom, changes by −0.20% when squeezed and by +0.19% when stretched, so d ln m/d ln V is 0.20. The net moment doesn't change.", "A slope of under 1 eV in the volume is within the method's error, so even its sign is unsure.", "The remaining notes are on the crystal's structure and ground state.", "The magnetic order is undecided, since the lowest states are too close to rank with confidence.", "In its magnetic order, a distortion shifts atoms by up to 0.08 Å, which is averaged out in the structure that is given."]}, "run_times": {"this_property": ["r²SCAN+U relaxation in a fixed cell, 7 runs (25 atoms, 147 k-points, spin-polarised): from 72 s (2 steps) to 3.6 min (8 steps) on 16 vCPUs (AMD EPYC), summing to 18 min.", "r²SCAN+U single point with band energies, 3 runs (25 atoms, 147 k-points, bands at 143 k-points, spin-polarised): 2.0 to 2.3 min each on 16 vCPUs (AMD EPYC), summing to 6.6 min.", "Together these used 6.5 vCPU-hours."]}}